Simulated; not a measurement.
{"series": "H going under Co(0001)", "what_changes": "the coverage", "about": "These values are gathered from the members' own records, and the series may have further members that aren't given here. A pair of members is compared in the methods that have both. The methods disagree on it if two put it in opposite orders, each by more than any stated margin, and it's otherwise too close to tell if one is within that margin. Signs are counted likewise. A percentage is null where the mean size is within the margin. Agreement between methods doesn't show that they're right.", "quantities": [{"quantity": "the shallow state's energy over that on the face, in eV", "methods_and_checks": ["Plane-wave PAW DFT in VASP 6.6.1, with its usual datasets at 450 eV. rev-vdW-DF2 made the structures, from the proposals of the learned potential PET-MAD. RPBE, BEEF-vdW and r²SCAN+rVV10 are single points on those, with all lengths scaled to each one's own lattice. The face is an ideal one, in a small cell with no other defect, and energies are electronic unless they say otherwise. The shallow zone is the first 2 to 3 Å under the face, and the deep one the next as many. The values are for one atom going under, while any others stay on the face. Our check against measurements, mostly quoted ones, had only lone atoms in pure metals, with no halogen and only two on a lattice site. It added the interstitials' zero-point energies. For the deepest H's energy against the enthalpy of solution in the bulk, in 14 cases (H), rev-vdW-DF2 was off by a mean 0.11 eV (24% of their mean size), and by 21% in the changes between them, which met our mark. The first figure is 42% in RPBE, 52% in BEEF-vdW and 23% in r²SCAN+rVV10. For the face's state against the deepest, beside the enthalpy of segregation, in 15 cases (C, S, Si and H), rev-vdW-DF2 was off by a mean 0.29 eV (23% of their mean size), and by 56% in the changes between them, which missed our mark. The first figure is 25% in RPBE, 25% in BEEF-vdW and 30% in r²SCAN+rVV10. Those on a lattice site were off by 0.70 eV (50%) and 0.75 eV (79%), against measurements that we had marked beforehand as weak. For the barriers against measured ones, most of which are of diffusion in the bulk and were set beside the inner hop's, in 15 cases (C, H, N and O), rev-vdW-DF2 was off by a mean 0.24 eV (18% of their mean size), and by 34% in the changes between them, which missed our mark. The first figure is 17% in RPBE, 19% in BEEF-vdW and 19% in r²SCAN+rVV10."], "members": [{"member": "2.1 on each nm²", "rev-vdW-DF2": 0.82, "RPBE": 0.79, "BEEF-vdW": 0.81, "r²SCAN+rVV10": 0.9}, {"member": "10.5 on each nm²", "rev-vdW-DF2": 0.64, "RPBE": 0.58, "BEEF-vdW": 0.59, "r²SCAN+rVV10": 0.66}, {"member": "14.7 on each nm²", "rev-vdW-DF2": 0.59, "RPBE": 0.53, "BEEF-vdW": 0.54, "r²SCAN+rVV10": 0.59}], "agreement": {"margin": 0.05, "all methods": {"on_each_member's_sign": {"agree": 3, "disagree": 0}, "on_each_pair's_order": {"agree": 2, "disagree": 0, "too_close_to_tell": 1}}, "RPBE against rev-vdW-DF2": {"on_each_member's_sign": {"agree": 3, "disagree": 0}, "on_each_pair's_order": {"agree": 2, "disagree": 0, "too_close_to_tell": 1}, "mean_difference": -0.05, "mean_absolute_difference_as_percent_of_the_mean_size": 7.3, "mean_absolute_difference_in_changes_between_members_as_percent_of_their_mean_size": 13.0}, "BEEF-vdW against rev-vdW-DF2": {"on_each_member's_sign": {"agree": 3, "disagree": 0}, "on_each_pair's_order": {"agree": 2, "disagree": 0, "too_close_to_tell": 1}, "mean_difference": -0.0367, "mean_absolute_difference_as_percent_of_the_mean_size": 5.4, "mean_absolute_difference_in_changes_between_members_as_percent_of_their_mean_size": 17.4}, "r²SCAN+rVV10 against rev-vdW-DF2": {"on_each_member's_sign": {"agree": 3, "disagree": 0}, "on_each_pair's_order": {"agree": 2, "disagree": 0, "too_close_to_tell": 1}, "mean_difference": 0.0333, "mean_absolute_difference_as_percent_of_the_mean_size": 4.9, "mean_absolute_difference_in_changes_between_members_as_percent_of_their_mean_size": 34.8}}}, {"quantity": "the deep state's energy over that on the face, in eV", "methods_and_checks": ["Plane-wave PAW DFT in VASP 6.6.1, with its usual datasets at 450 eV. rev-vdW-DF2 made the structures, from the proposals of the learned potential PET-MAD. RPBE, BEEF-vdW and r²SCAN+rVV10 are single points on those, with all lengths scaled to each one's own lattice. The face is an ideal one, in a small cell with no other defect, and energies are electronic unless they say otherwise. The shallow zone is the first 2 to 3 Å under the face, and the deep one the next as many. The values are for one atom going under, while any others stay on the face. Our check against measurements, mostly quoted ones, had only lone atoms in pure metals, with no halogen and only two on a lattice site. It added the interstitials' zero-point energies. For the deepest H's energy against the enthalpy of solution in the bulk, in 14 cases (H), rev-vdW-DF2 was off by a mean 0.11 eV (24% of their mean size), and by 21% in the changes between them, which met our mark. The first figure is 42% in RPBE, 52% in BEEF-vdW and 23% in r²SCAN+rVV10. For the face's state against the deepest, beside the enthalpy of segregation, in 15 cases (C, S, Si and H), rev-vdW-DF2 was off by a mean 0.29 eV (23% of their mean size), and by 56% in the changes between them, which missed our mark. The first figure is 25% in RPBE, 25% in BEEF-vdW and 30% in r²SCAN+rVV10. Those on a lattice site were off by 0.70 eV (50%) and 0.75 eV (79%), against measurements that we had marked beforehand as weak. For the barriers against measured ones, most of which are of diffusion in the bulk and were set beside the inner hop's, in 15 cases (C, H, N and O), rev-vdW-DF2 was off by a mean 0.24 eV (18% of their mean size), and by 34% in the changes between them, which missed our mark. The first figure is 17% in RPBE, 19% in BEEF-vdW and 19% in r²SCAN+rVV10."], "members": [{"member": "2.1 on each nm²", "rev-vdW-DF2": 0.67, "RPBE": 0.65, "BEEF-vdW": 0.67, "r²SCAN+rVV10": 0.69}, {"member": "10.5 on each nm²", "rev-vdW-DF2": 0.6, "RPBE": 0.57, "BEEF-vdW": 0.58, "r²SCAN+rVV10": 0.61}, {"member": "14.7 on each nm²", "rev-vdW-DF2": 0.54, "RPBE": 0.5, "BEEF-vdW": 0.51, "r²SCAN+rVV10": 0.53}], "agreement": {"margin": 0.05, "all methods": {"on_each_member's_sign": {"agree": 3, "disagree": 0}, "on_each_pair's_order": {"agree": 3, "disagree": 0}}, "RPBE against rev-vdW-DF2": {"on_each_member's_sign": {"agree": 3, "disagree": 0}, "on_each_pair's_order": {"agree": 3, "disagree": 0}, "mean_difference": -0.03, "mean_absolute_difference_as_percent_of_the_mean_size": 5.0, "mean_absolute_difference_in_changes_between_members_as_percent_of_their_mean_size": 15.4}, "BEEF-vdW against rev-vdW-DF2": {"on_each_member's_sign": {"agree": 3, "disagree": 0}, "on_each_pair's_order": {"agree": 3, "disagree": 0}, "mean_difference": -0.0167, "mean_absolute_difference_as_percent_of_the_mean_size": 2.8, "mean_absolute_difference_in_changes_between_members_as_percent_of_their_mean_size": 23.1}, "r²SCAN+rVV10 against rev-vdW-DF2": {"on_each_member's_sign": {"agree": 3, "disagree": 0}, "on_each_pair's_order": {"agree": 3, "disagree": 0}, "mean_difference": 0.00667, "mean_absolute_difference_as_percent_of_the_mean_size": 2.2, "mean_absolute_difference_in_changes_between_members_as_percent_of_their_mean_size": 23.1}}}, {"quantity": "the barrier from the face to the shallow state, in eV", "methods_and_checks": ["Plane-wave PAW DFT in VASP 6.6.1, with its usual datasets at 450 eV. rev-vdW-DF2 made the structures, from the proposals of the learned potential PET-MAD. RPBE, BEEF-vdW and r²SCAN+rVV10 are single points on those, with all lengths scaled to each one's own lattice. The face is an ideal one, in a small cell with no other defect, and energies are electronic unless they say otherwise. The shallow zone is the first 2 to 3 Å under the face, and the deep one the next as many. The values are for one atom going under, while any others stay on the face. Our check against measurements, mostly quoted ones, had only lone atoms in pure metals, with no halogen and only two on a lattice site. It added the interstitials' zero-point energies. For the deepest H's energy against the enthalpy of solution in the bulk, in 14 cases (H), rev-vdW-DF2 was off by a mean 0.11 eV (24% of their mean size), and by 21% in the changes between them, which met our mark. The first figure is 42% in RPBE, 52% in BEEF-vdW and 23% in r²SCAN+rVV10. For the face's state against the deepest, beside the enthalpy of segregation, in 15 cases (C, S, Si and H), rev-vdW-DF2 was off by a mean 0.29 eV (23% of their mean size), and by 56% in the changes between them, which missed our mark. The first figure is 25% in RPBE, 25% in BEEF-vdW and 30% in r²SCAN+rVV10. Those on a lattice site were off by 0.70 eV (50%) and 0.75 eV (79%), against measurements that we had marked beforehand as weak. For the barriers against measured ones, most of which are of diffusion in the bulk and were set beside the inner hop's, in 15 cases (C, H, N and O), rev-vdW-DF2 was off by a mean 0.24 eV (18% of their mean size), and by 34% in the changes between them, which missed our mark. The first figure is 17% in RPBE, 19% in BEEF-vdW and 19% in r²SCAN+rVV10."], "members": [{"member": "2.1 on each nm²", "rev-vdW-DF2": 0.98, "RPBE": 0.92, "BEEF-vdW": 0.96, "r²SCAN+rVV10": 1.08}, {"member": "10.5 on each nm²", "rev-vdW-DF2": 0.83, "RPBE": 0.74, "BEEF-vdW": 0.77, "r²SCAN+rVV10": 0.85}, {"member": "14.7 on each nm²", "rev-vdW-DF2": 0.8, "RPBE": 0.71, "BEEF-vdW": 0.75, "r²SCAN+rVV10": 0.88}], "agreement": {"margin": 0.05, "all methods": {"on_each_member's_sign": {"agree": 3, "disagree": 0}, "on_each_pair's_order": {"agree": 2, "disagree": 0, "too_close_to_tell": 1}}, "RPBE against rev-vdW-DF2": {"on_each_member's_sign": {"agree": 3, "disagree": 0}, "on_each_pair's_order": {"agree": 2, "disagree": 0, "too_close_to_tell": 1}, "mean_difference": -0.08, "mean_absolute_difference_as_percent_of_the_mean_size": 9.2, "mean_absolute_difference_in_changes_between_members_as_percent_of_their_mean_size": 16.7}, "BEEF-vdW against rev-vdW-DF2": {"on_each_member's_sign": {"agree": 3, "disagree": 0}, "on_each_pair's_order": {"agree": 2, "disagree": 0, "too_close_to_tell": 1}, "mean_difference": -0.0433, "mean_absolute_difference_as_percent_of_the_mean_size": 5.0, "mean_absolute_difference_in_changes_between_members_as_percent_of_their_mean_size": 22.2}, "r²SCAN+rVV10 against rev-vdW-DF2": {"on_each_member's_sign": {"agree": 3, "disagree": 0}, "on_each_pair's_order": {"agree": 2, "disagree": 0, "too_close_to_tell": 1}, "mean_difference": 0.0667, "mean_absolute_difference_as_percent_of_the_mean_size": 7.7, "mean_absolute_difference_in_changes_between_members_as_percent_of_their_mean_size": 44.4}}}, {"quantity": "the barrier from the shallow state to the deep state, in eV", "methods_and_checks": ["Plane-wave PAW DFT in VASP 6.6.1, with its usual datasets at 450 eV. rev-vdW-DF2 made the structures, from the proposals of the learned potential PET-MAD. RPBE, BEEF-vdW and r²SCAN+rVV10 are single points on those, with all lengths scaled to each one's own lattice. The face is an ideal one, in a small cell with no other defect, and energies are electronic unless they say otherwise. The shallow zone is the first 2 to 3 Å under the face, and the deep one the next as many. The values are for one atom going under, while any others stay on the face. Our check against measurements, mostly quoted ones, had only lone atoms in pure metals, with no halogen and only two on a lattice site. It added the interstitials' zero-point energies. For the deepest H's energy against the enthalpy of solution in the bulk, in 14 cases (H), rev-vdW-DF2 was off by a mean 0.11 eV (24% of their mean size), and by 21% in the changes between them, which met our mark. The first figure is 42% in RPBE, 52% in BEEF-vdW and 23% in r²SCAN+rVV10. For the face's state against the deepest, beside the enthalpy of segregation, in 15 cases (C, S, Si and H), rev-vdW-DF2 was off by a mean 0.29 eV (23% of their mean size), and by 56% in the changes between them, which missed our mark. The first figure is 25% in RPBE, 25% in BEEF-vdW and 30% in r²SCAN+rVV10. Those on a lattice site were off by 0.70 eV (50%) and 0.75 eV (79%), against measurements that we had marked beforehand as weak. For the barriers against measured ones, most of which are of diffusion in the bulk and were set beside the inner hop's, in 15 cases (C, H, N and O), rev-vdW-DF2 was off by a mean 0.24 eV (18% of their mean size), and by 34% in the changes between them, which missed our mark. The first figure is 17% in RPBE, 19% in BEEF-vdW and 19% in r²SCAN+rVV10."], "members": [{"member": "2.1 on each nm²", "rev-vdW-DF2": 0.5, "RPBE": 0.49, "BEEF-vdW": 0.49, "r²SCAN+rVV10": 0.53}, {"member": "10.5 on each nm²", "rev-vdW-DF2": 0.58, "RPBE": 0.59, "BEEF-vdW": 0.6, "r²SCAN+rVV10": 0.7}, {"member": "14.7 on each nm²", "rev-vdW-DF2": 0.56, "RPBE": 0.56, "BEEF-vdW": 0.56, "r²SCAN+rVV10": 0.67}], "agreement": {"margin": 0.05, "all methods": {"on_each_member's_sign": {"agree": 3, "disagree": 0}, "on_each_pair's_order": {"agree": 2, "disagree": 0, "too_close_to_tell": 1}}, "RPBE against rev-vdW-DF2": {"on_each_member's_sign": {"agree": 3, "disagree": 0}, "on_each_pair's_order": {"agree": 2, "disagree": 0, "too_close_to_tell": 1}, "mean_difference": 0.0, "mean_absolute_difference_as_percent_of_the_mean_size": 1.2, "mean_absolute_difference_in_changes_between_members_as_percent_of_their_mean_size": 25.0}, "BEEF-vdW against rev-vdW-DF2": {"on_each_member's_sign": {"agree": 3, "disagree": 0}, "on_each_pair's_order": {"agree": 2, "disagree": 0, "too_close_to_tell": 1}, "mean_difference": 0.00333, "mean_absolute_difference_as_percent_of_the_mean_size": 1.8, "mean_absolute_difference_in_changes_between_members_as_percent_of_their_mean_size": 37.5}, "r²SCAN+rVV10 against rev-vdW-DF2": {"on_each_member's_sign": {"agree": 3, "disagree": 0}, "on_each_pair's_order": {"agree": 2, "disagree": 0, "too_close_to_tell": 1}, "mean_difference": 0.0867, "mean_absolute_difference_as_percent_of_the_mean_size": 15.9, "mean_absolute_difference_in_changes_between_members_as_percent_of_their_mean_size": 112.5}}}]}